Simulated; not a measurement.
{"series": "The cleavage of WC-type MoC", "what_changes": "the plane", "about": "These values are gathered from the members' own records, and the series may have further members that aren't given here. A pair of members is compared in the methods that have both. The methods disagree on it if two put it in opposite orders, each by more than any stated margin, and it's otherwise too close to tell if one is within that margin. Signs are counted likewise. A percentage is null where the mean size is within the margin. Agreement between methods doesn't show that they're right.", "quantities": [{"quantity": "the lowest relaxed work of separation, in J/m²", "methods_and_checks": ["The work of separation is the energy to part the crystal at a cut, per unit area, and so is the sum of the two new faces' energies. The rigid one moves the two sides apart with no atom relaxed, and the traction is its slope with the opening. r²SCAN relaxed a member in VASP 6.6.1 (a patched build), and any other functional is a single point on its structures, strained to its own lattice but for HSE06 and r²SCAN+rVV10. The main method missed its check against published measurements, most of them taken from abstracts or at second hand: Griffith's toughness was off by 64% (1.3 MPa√m) at the median of 12 measured planes of metallic crystals, and too low in 9, as plastic flow adds to the real one, and the order was right in 60% of the pairs whose measurements differ by over 30%. The plane of lowest toughness was one that is seen to cleave most readily in 36 of 47 crystals."], "members": [{"member": "(0 0 0 1)", "r2SCAN": 6.73, "PBEsol": 7.18, "RPBE": 5.71, "r2SCAN+rVV10": 7.5}, {"member": "(1 0 -1 0)", "r2SCAN": 6.09, "PBEsol": 6.43, "RPBE": 5.14, "r2SCAN+rVV10": 6.85}, {"member": "(1 1 -2 0)", "r2SCAN": 7.12, "PBEsol": 7.5, "RPBE": 6.14, "r2SCAN+rVV10": 7.86}], "agreement": {"margin": 0.03, "all methods": {"on_each_member's_sign": {"agree": 3, "disagree": 0}, "on_each_pair's_order": {"agree": 3, "disagree": 0}}, "PBEsol against r2SCAN": {"on_each_member's_sign": {"agree": 3, "disagree": 0}, "on_each_pair's_order": {"agree": 3, "disagree": 0}, "mean_difference": 0.39, "mean_absolute_difference_as_percent_of_the_mean_size": 5.9, "mean_absolute_difference_in_changes_between_members_as_percent_of_their_mean_size": 10.7}, "RPBE against r2SCAN": {"on_each_member's_sign": {"agree": 3, "disagree": 0}, "on_each_pair's_order": {"agree": 3, "disagree": 0}, "mean_difference": -0.983, "mean_absolute_difference_as_percent_of_the_mean_size": 14.8, "mean_absolute_difference_in_changes_between_members_as_percent_of_their_mean_size": 6.8}, "r2SCAN+rVV10 against r2SCAN": {"on_each_member's_sign": {"agree": 3, "disagree": 0}, "on_each_pair's_order": {"agree": 3, "disagree": 0}, "mean_difference": 0.757, "mean_absolute_difference_as_percent_of_the_mean_size": 11.4, "mean_absolute_difference_in_changes_between_members_as_percent_of_their_mean_size": 2.9}}}, {"quantity": "the rigid work of separation, in J/m²", "methods_and_checks": ["The work of separation is the energy to part the crystal at a cut, per unit area, and so is the sum of the two new faces' energies. The rigid one moves the two sides apart with no atom relaxed, and the traction is its slope with the opening. r²SCAN relaxed a member in VASP 6.6.1 (a patched build), and any other functional is a single point on its structures, strained to its own lattice but for HSE06 and r²SCAN+rVV10. The main method missed its check against published measurements, most of them taken from abstracts or at second hand: Griffith's toughness was off by 64% (1.3 MPa√m) at the median of 12 measured planes of metallic crystals, and too low in 9, as plastic flow adds to the real one, and the order was right in 60% of the pairs whose measurements differ by over 30%. The plane of lowest toughness was one that is seen to cleave most readily in 36 of 47 crystals."], "members": [{"member": "(0 0 0 1)", "r2SCAN": 11.64, "PBEsol": 11.86, "RPBE": 10.26, "r2SCAN+rVV10": 12.35}, {"member": "(1 0 -1 0)", "r2SCAN": 7.74, "PBEsol": 7.92, "RPBE": 6.69, "r2SCAN+rVV10": 8.46}, {"member": "(1 1 -2 0)", "r2SCAN": 8.13, "PBEsol": 8.46, "RPBE": 7.08, "r2SCAN+rVV10": 8.87}], "agreement": {"margin": 0.03, "all methods": {"on_each_member's_sign": {"agree": 3, "disagree": 0}, "on_each_pair's_order": {"agree": 3, "disagree": 0}}, "PBEsol against r2SCAN": {"on_each_member's_sign": {"agree": 3, "disagree": 0}, "on_each_pair's_order": {"agree": 3, "disagree": 0}, "mean_difference": 0.243, "mean_absolute_difference_as_percent_of_the_mean_size": 2.7, "mean_absolute_difference_in_changes_between_members_as_percent_of_their_mean_size": 3.8}, "RPBE against r2SCAN": {"on_each_member's_sign": {"agree": 3, "disagree": 0}, "on_each_pair's_order": {"agree": 3, "disagree": 0}, "mean_difference": -1.16, "mean_absolute_difference_as_percent_of_the_mean_size": 12.6, "mean_absolute_difference_in_changes_between_members_as_percent_of_their_mean_size": 8.5}, "r2SCAN+rVV10 against r2SCAN": {"on_each_member's_sign": {"agree": 3, "disagree": 0}, "on_each_pair's_order": {"agree": 3, "disagree": 0}, "mean_difference": 0.723, "mean_absolute_difference_as_percent_of_the_mean_size": 7.9, "mean_absolute_difference_in_changes_between_members_as_percent_of_their_mean_size": 0.8}}}, {"quantity": "the peak of the rigid traction, in GPa", "methods_and_checks": ["The work of separation is the energy to part the crystal at a cut, per unit area, and so is the sum of the two new faces' energies. The rigid one moves the two sides apart with no atom relaxed, and the traction is its slope with the opening. r²SCAN relaxed a member in VASP 6.6.1 (a patched build), and any other functional is a single point on its structures, strained to its own lattice but for HSE06 and r²SCAN+rVV10. The main method missed its check against published measurements, most of them taken from abstracts or at second hand: Griffith's toughness was off by 64% (1.3 MPa√m) at the median of 12 measured planes of metallic crystals, and too low in 9, as plastic flow adds to the real one, and the order was right in 60% of the pairs whose measurements differ by over 30%. The plane of lowest toughness was one that is seen to cleave most readily in 36 of 47 crystals."], "members": [{"member": "(0 0 0 1)", "r2SCAN": 88.2, "PBEsol": 89.8, "RPBE": 80.2, "r2SCAN+rVV10": 89.9}, {"member": "(1 0 -1 0)", "r2SCAN": 58.1, "PBEsol": 60.9, "RPBE": 53.1, "r2SCAN+rVV10": 60.1}, {"member": "(1 1 -2 0)", "r2SCAN": 61.0, "PBEsol": 63.4, "RPBE": 55.5, "r2SCAN+rVV10": 62.9}], "agreement": {"margin": 0.3, "all methods": {"on_each_member's_sign": {"agree": 3, "disagree": 0}, "on_each_pair's_order": {"agree": 3, "disagree": 0}}, "PBEsol against r2SCAN": {"on_each_member's_sign": {"agree": 3, "disagree": 0}, "on_each_pair's_order": {"agree": 3, "disagree": 0}, "mean_difference": 2.27, "mean_absolute_difference_as_percent_of_the_mean_size": 3.3, "mean_absolute_difference_in_changes_between_members_as_percent_of_their_mean_size": 4.0}, "RPBE against r2SCAN": {"on_each_member's_sign": {"agree": 3, "disagree": 0}, "on_each_pair's_order": {"agree": 3, "disagree": 0}, "mean_difference": -6.17, "mean_absolute_difference_as_percent_of_the_mean_size": 8.9, "mean_absolute_difference_in_changes_between_members_as_percent_of_their_mean_size": 10.0}, "r2SCAN+rVV10 against r2SCAN": {"on_each_member's_sign": {"agree": 3, "disagree": 0}, "on_each_pair's_order": {"agree": 3, "disagree": 0}, "mean_difference": 1.87, "mean_absolute_difference_as_percent_of_the_mean_size": 2.7, "mean_absolute_difference_in_changes_between_members_as_percent_of_their_mean_size": 1.0}}}, {"quantity": "Griffith's toughness at its least, in MPa√m", "methods_and_checks": ["The work of separation is the energy to part the crystal at a cut, per unit area, and so is the sum of the two new faces' energies. The rigid one moves the two sides apart with no atom relaxed, and the traction is its slope with the opening. r²SCAN relaxed a member in VASP 6.6.1 (a patched build), and any other functional is a single point on its structures, strained to its own lattice but for HSE06 and r²SCAN+rVV10. The main method missed its check against published measurements, most of them taken from abstracts or at second hand: Griffith's toughness was off by 64% (1.3 MPa√m) at the median of 12 measured planes of metallic crystals, and too low in 9, as plastic flow adds to the real one, and the order was right in 60% of the pairs whose measurements differ by over 30%. The plane of lowest toughness was one that is seen to cleave most readily in 36 of 47 crystals."], "members": [{"member": "(0 0 0 1)", "r2SCAN": 2.26}, {"member": "(1 0 -1 0)", "r2SCAN": 1.88}, {"member": "(1 1 -2 0)", "r2SCAN": 2.03}]}]}